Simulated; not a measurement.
{"formula": "VMnAs2", "space_group": "P-3m1", "property": "relaxed structure and formation energy", "method": {"name": "r²SCAN", "program": "dft", "known_error": "On magnetic metals in our tests, it missed measured formation enthalpies by 0.08 eV per atom and volumes by 2% on average. Its competing phases and elements may have used any of our builds. Put on one zero, their energies agreed within 0.13 meV per atom in nine of ten, but about one magnetic run in fifty ended in another state."}, "notes": ["A learned potential took the relaxation's first steps, and DFT finished it. No distortion of lower symmetry was looked for, except any that an order of spins or orbitals brings, so the crystal may be unstable against one.", "The hull is built from a list of measured and predicted phases of these elements, in the same method. Most of those were relaxed by a learned potential and then loosely by DFT, which in a few left the potential's cell as it was.", "In our tests the cohesive energies of 22 transition metals missed by 0.4 eV per atom on average, and a compound carries its elements' errors in proportion.", "The states at the Fermi level are averaged over about 0.1 eV.", "The formation energy is relative to bcc V, antiferromagnetic δ-Mn (lower in r²SCAN than its usual form) and black As (not its usual form).", "r²SCAN can give a metal moments that are too large, or that the real one lacks, and can choose the wrong order."], "caution": "Some of these results are doubtful; see the notes after them.", "structure": {"cell": {"a": 3.627, "c": 5.856}, "sites": [["V", "1a", 0, 0, 0], ["Mn", "1b", 0, 0, 0.5], ["As", "2d", "1/3", "2/3", 0.2517]], "relaxed_in": "r²SCAN", "before_relaxation": {"source": "a calculated one from the Alexandria database", "space_group": "P-3m1", "cell": {"a": 3.562, "c": 5.782}, "sites": [["V", "1a", 0, 0, 0], ["Mn", "1b", 0, 0, 0.5], ["As", "2d", "1/3", "2/3", 0.2568]]}}, "values": {"formation_energy_eV_per_atom": -0.53, "energy_above_hull_meV_per_atom": 22, "cohesive_energy_eV_per_atom": 3.94, "band_gap_eV": 0.0, "states_at_fermi_level_per_eV_per_atom": 0.36, "unenhanced_sommerfeld_coefficient_mJ_per_K2_per_mol_of_atoms": 0.84, "density_g_per_cm3": 6.37, "volume_Å3_per_atom": 16.68, "magnetic_order": "ferrimagnetic", "kind_of_order_is_decided_in_this_method": true, "net_moment_μB_per_formula_unit": 4.31, "dimensions_of_bonding": 3, "is_polar": false, "nearest_neighbours_Å": {"Mn–As": 2.55, "V–As": 2.56}, "neighbours": {"V": "6 As at 2.56 Å and 2 Mn at 2.93 Å [VAs₆ octahedron]", "Mn": "6 As at 2.55 Å and 2 V at 2.93 Å [MnAs₆ octahedron]", "As": "3 Mn at 2.55 Å and 3 V at 2.56 Å"}, "shortest_distances_of_other_pairs_Å": {"V–V": 3.63, "Mn–Mn": 3.63}, "lowest_mixture_of_other_formulas": [{"formula": "MnAs", "space_group": "P6_3/mmc", "share_of_atoms": 0.5, "formation_energy_eV_per_atom": -0.446, "structure_is_from": "the Materials Project"}, {"formula": "VAs", "space_group": "Cmcm", "share_of_atoms": 0.5, "formation_energy_eV_per_atom": -0.658, "structure_is_from": "the Materials Project"}], "energy_above_that_mixture_meV_per_atom": 22}, "notes_on_the_results": {"notes": ["Through its 6 As, V shares faces with 2 Mn, edges with 6 V, and corners with 12 Mn. Through its 6 As, Mn shares faces with 2 V, edges with 6 Mn, and corners with 12 V.", "Another structure of this formula, one built by analogy with a form of TcMnAs₂, in space group Pnnm, lies 13 meV per atom below the crystal. That structure has a formation energy of −0.543 eV per atom and 17.0 Å³ per atom, and is listed with 8 atoms in its primitive cell. On its own mesh of k-points, that structure's gap is zero in r²SCAN (a full calculation may find another magnetic order, and a gap that differs by about 1 eV).", "In its magnetic order, a distortion shifts atoms by up to 0.01 Å, which is averaged out in the structure that is given."]}, "run_times": {"relaxation_and_ground_state": ["The learned potential PET-OMat, first guess at the structure, which DFT may not use (4 atoms): 9 s on 4 vCPUs (AMD EPYC).", "r²SCAN single point, 7 runs (spin-polarised): from 7 s (4 atoms, 196 k-points) to 18 s (8 atoms, 450 k-points, light settings) on 4 vCPUs (AMD EPYC), summing to 81 s.", "r²SCAN single point, 12 runs (spin-polarised): from 7 s (8 atoms, 486 k-points, light settings) to 30 s (8 atoms, 1,800 k-points) on 16 vCPUs, summing to 3.6 min.", "r²SCAN relaxation (4 atoms, 756 k-points, spin-polarised, 6 steps): 18 s on 4 vCPUs (AMD EPYC).", "r²SCAN relaxation, 3 runs (spin-polarised): from 17 s (4 atoms, 3,600 k-points, 5 steps) to 44 s (8 atoms, 294 k-points, 6 steps) on 16 vCPUs, summing to 82 s.", "r²SCAN single point (4 atoms, 847 k-points, spin-polarised, light settings): 27 s on 4 vCPUs (AMD EPYC).", "r²SCAN single point with band energies (16 atoms, 900 k-points, bands at 114 k-points, spin-polarised): 49 s on 16 vCPUs (AMD EPYC).", "Together these used 1.7 vCPU-hours."]}}